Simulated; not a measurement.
{"formula": "Te2SO4F6", "space_group": "P2_12_12_1", "property": "effective masses", "method": {"name": "r²SCAN without spin–orbit coupling or phonons, as the bare bands' conductivity masses, averaged over each edge's carriers at 300 K", "program": "The DFT code and BoltzTraP2 26.3.1"}, "notes": ["A carrier's mass is the harmonic mean over directions.", "The distance to the next band is the least at one k-point, among the states within 0.1 eV of the edge.", "Spin–orbit coupling on its heavy atoms can change the masses markedly.", "Coordinates of k are in the reciprocal axes of the conventional cell.", "The remaining notes are on the crystal's structure and ground state.", "The gap in r²SCAN is typically 20 to 30% too narrow, by our tests.", "With spin–orbit coupling a gap in r²SCAN is usually too narrow, so it needn't be nearer the real one than the gap without."], "caution": "Some of these results are doubtful; see the notes after them.", "structure": {"cell": {"a": 9.019, "b": 9.086, "c": 9.698}, "sites": [["Te", "4a", 0.0446, 0.1529, 0.0336], ["Te", "4a", 0.0632, 0.6724, 0.9165], ["S", "4a", 0.1597, 0.4589, 0.2165], ["O", "4a", 0.0445, 0.3508, 0.1754], ["O", "4a", 0.1327, 0.5081, 0.3604], ["O", "4a", 0.1586, 0.5865, 0.1229], ["O", "4a", 0.1915, 0.6108, 0.7138], ["F", "4a", -0.0067, 0.9766, 0.6027], ["F", "4a", 0.0857, 0.9704, 0.9406], ["F", "4a", 0.0656, 0.2213, 0.7298], ["F", "4a", 0.1057, 0.2005, 0.4721], ["F", "4a", 0.1515, 0.0767, 0.1805], ["F", "4a", 0.2297, 0.2195, 0.9672]], "relaxed_in": "r²SCAN", "starting_structure": "a calculated one from the Materials Project"}, "values": {"electron_mass_mₑ": 5.2, "electron_masses_by_direction_mₑ": {"along b": 3.6, "along a": 4.5, "along c": 14}, "electron_density_of_states_mass_mₑ": 8.0, "effective_density_of_conduction_states_at_300_K_per_cm3": 5.7e+20, "conduction_bottom_at": "zone-boundary point k = (0, 0.5, 0.5)", "distance_to_the_next_conduction_band_eV": 0.0, "hole_mass_mₑ": 3.2, "hole_masses_by_direction_mₑ": {"along b": 1.9, "along a": 4.3, "along c": 5.9}, "hole_density_of_states_mass_mₑ": 4.3, "effective_density_of_valence_states_at_300_K_per_cm3": 2.2e+20, "valence_top_at": "near k = (0, 0, 0.33)", "distance_to_the_next_valence_band_eV": 0.0}, "ground_state": {"method": "r²SCAN", "program": "dft", "energy_above_hull_meV_per_atom": 0, "magnetic_order": "none"}, "notes_on_the_results": {"notes": ["Two bands meet at the conduction bottom.", "The remaining notes are on the crystal's structure and ground state.", "The ground state's band edges weren't searched for again with spin–orbit coupling, so its gap with that may be too wide."], "on_the_method": {"known_error": "We have no test on bands as narrow as its electrons' and holes', whose masses depend strongly on the functional, and whose real carriers often hop as small polarons."}}, "run_times": {"this_property": ["r²SCAN single point with band energies, 6 runs (52 atoms, 3×3×3 k-mesh): from 16 s (bands at 2 k-points) to 5.9 min (bands at 320 k-points) on 16 vCPUs (AMD EPYC), summing to 18 min.", "BoltzTraP2, band interpolation and Boltzmann transport (52 atoms, 18 bands, 269 irreducible k-points): 4 s on 4 vCPUs (Intel Xeon).", "Together these used 4.7 vCPU-hours."]}}